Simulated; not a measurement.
{"formula": "SrAu2Al5", "space_group": "Immm", "property": "phonon-limited electrical resistivity", "method": {"name": "Harmonic phonons and their coupling to the electrons by linear response in PBEsol, with spin–orbit coupling, and then the Boltzmann equation, whose result our own script scales to the converged plasma energy", "program": "dft", "known_error": "In our tests on 16 heavy metals it gave 0.6 to 1.3 times the measured resistivities, and typically 0.85 times."}, "notes": ["The mesh of phonons stands for a supercell 11 Å wide. The electrons' smearing of 0.4 eV, with which the phonons were calculated, can hide a weak charge-density wave. For the sums over the Fermi surface, the phonons and their coupling were interpolated onto a much denser mesh.", "The resistivity that is given without an axis is the inverse of the conductivity's mean over directions, the mean free path is a mean too, and the plasma energy a root mean square.", "In our tests on 19 superconductors, which were without spin–orbit coupling, λ in PBEsol missed the value inferred from experiment by a factor of 1.4 on average.", "It's in PBEsol since we don't run r²SCAN's linear response with spin–orbit coupling."], "caution": "Some of these results are doubtful; see the notes after them.", "values": {"resistivity_300K_microohm_cm": 19, "resistivity_by_axis_300K_microohm_cm": {"a": 14, "b": 24, "c": 23}, "resistivity_rise_300K_percent_per_K": 0.37, "resistivity_77K_microohm_cm": 2.9, "resistivity_of_8nm_wire_along_best_of_three_axes_300K_microohm_cm": 31, "current_weighted_mean_free_path_300K_nm": 10, "drude_lifetime_300K_fs": 12, "electronic_thermal_conductivity_by_wiedemann_franz_300K_W_per_m_K": 38, "plasma_energy_eV": 4.6, "plasma_energy_by_axis_eV": {"a": 5.3, "b": 4.1, "c": 4.2}, "root_mean_square_fermi_speed_1e6_m_per_s": 0.73, "states_of_both_spins_at_fermi_level_per_eV_per_atom": 0.29, "electron_phonon_coupling_lambda": 0.37, "transport_electron_phonon_coupling": 0.35, "phonon_energy_below_which_half_of_the_transport_coupling_lies_meV": 16, "phonon_energy_below_which_half_of_the_resistivity_at_77K_lies_meV": 10}, "structure": {"cell": {"a": 4.172, "b": 7.441, "c": 10.063}, "sites": [["Sr", "2a", 0, 0, 0], ["Au", "4j", 0.5, 0, 0.2532], ["Al", "2d", 0.5, 0, 0.5], ["Al", "8l", 0, 0.1864, 0.3544]], "relaxed_in": "r²SCAN", "starting_structure": "a calculated one from the Open Quantum Materials Database"}, "ground_state": {"method": "r²SCAN", "program": "dft", "energy_above_hull_meV_per_atom": 14, "magnetic_order": "none"}, "notes_on_the_results": {"notes": ["The values aren't for the structure given, but for the one to which it relaxes again in PBEsol without spin–orbit coupling, where its volume is 1.1% smaller.", "In μΩ cm, the resistivity is 1207 times the transport coupling, λ_tr, over the square of the plasma energy in eV, times 0.95 for how fully 300 K excites the phonons, and times 1.00 for the rest: the current favours the states that scatter least, and the bands change within kT of the Fermi level. The rise with temperature and the value at 77 K are by Ziman's formula, which at 77 K lay 10 to 80% above the full Boltzmann equation in our tests.", "The wire is a square one along a, the best of three directions at right angles, whose walls scatter every electron diffusely. Wires in other directions may differ: in our two tests on cubic metals, they gave up to 7% more in NiAl, and about twice as much in ReO₃.", "The mean free path isn't scaled to the converged plasma energy, and its convergence with the mesh for the Fermi surface wasn't checked. With an eighth of the points on the mesh for the Fermi surface, the resistivity comes out within 1%, and the wire's differs by under 1%. The full mesh's density of states is within 3% of the converged one. The phonons' own mesh wasn't refined. At q = (0, 0.5, 0.5) and q = (0.5, 0.5, 0) in the reciprocal axes of the cell that is given, where a distortion would double the primitive cell, the phonons are merely interpolated, so an instability there could be missed."]}, "run_times": {"this_property": ["PBEsol single point, 2 runs (8 atoms): 8 s (72 k-points) and 25 s (576 k-points) on 4 vCPUs (Intel Xeon).", "PBEsol relaxation (8 atoms, 288 k-points, 5 steps): 15 s on 4 vCPUs (Intel Xeon).", "PBEsol+SOC DFPT electron–phonon coupling with its ground state, Boltzmann resistivity and Eliashberg equations (8 atoms, 432 k-points, 16-point q-mesh, 8,192-point fine k- and q-mesh): 2.6 h on 60 vCPUs (Intel Xeon).", "Together these used 156 vCPU-hours."]}}